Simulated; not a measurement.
{"formula": "Sc8MgZr2", "space_group": "C2/m", "property": "altermagnetism and spin splitting", "method": {"name": "r²SCAN", "program": "dft", "known_error": "Its classing of a given order agreed with a second analysis for all 137 antiferromagnets in our tests, so it is as sure as the calculated order and structure."}, "notes": ["The remaining notes are on the crystal's structure and ground state.", "r²SCAN can give a metal moments that are too large, or that the real one lacks, and can choose the wrong order."], "caution": "The crystal's structure or ground state is in some doubt; see the notes after the results.", "structure": {"cell": {"a": 16.822, "b": 4.525, "c": 7.339, "beta": 105.39}, "sites": [["Sc", "4i", 0.0957, 0, 0.4539], ["Sc", "4i", 0.1842, 0, 0.9098], ["Sc", "4i", 0.3581, 0, 0.8098], ["Sc", "4i", 0.4535, 0, 0.2801], ["Mg", "2a", 0, 0, 0], ["Zr", "4i", 0.2757, 0, 0.371]], "relaxed_in": "r²SCAN", "starting_structure": "a calculated one from the Alexandria database"}, "values": {"is_altermagnet": false, "largest_spin_moment_within_a_sphere_μB": 0.54}, "ground_state": {"method": "r²SCAN", "program": "dft", "energy_above_hull_meV_per_atom": 58, "magnetic_order": "antiferromagnetic"}, "notes_on_the_results": {"notes": ["In the calculated order, spins are parallel out to 3.19 Å, and opposed in all of the Sc4–Sc4 pairs at 4.53 Å and in all at 4.77 Å. An element's sites are numbered as they come in the structure. The real crystal's pattern can be another.", "It isn't an altermagnet, since a translation takes one spin's atoms to the other's, which makes the two spins' bands the same at every k-point. None of the orders that were searched is one.", "The remaining notes are on the crystal's structure and ground state.", "In its magnetic order, a distortion shifts atoms by up to 0.01 Å, which is averaged out in the structure that is given."]}}